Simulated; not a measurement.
{"formula": "Pb15TiO17", "space_group": "Pmm2", "property": "electric field gradients and quadrupole couplings", "method": {"name": "r²SCAN+rVV10", "program": "dft", "known_error": "In our tests on 74 crystals, 83 quadrupole couplings of various elements lay typically 10% from the measured ones, and within 25% four times in five, though small ones can be far off."}, "notes": ["The gradients are for atoms at rest. Vzz is the tensor's principal value of largest size. A coupling is the size of eQVzz/h, for the isotope's tabulated quadrupole moment Q (Stone, IAEA, INDC(NDS)-0833, 2021). A site's number counts its element's sites in the structure's order.", "Spin–orbit coupling is left out, which can move the gradients at and beside Pb. In our tests it moved some heavy elements' by next to nothing, and Bi's in Bi₂Se₃ by over half.", "The remaining notes are on the crystal's structure and ground state.", "The gap in r²SCAN+rVV10 is typically 20 to 30% too narrow, by our tests."], "caution": "Some of these results are doubtful; see the notes after them.", "values": {"sites": {"Pb1": {"Vzz_1e21_V_per_m2": -25.3, "asymmetry": 0.23}, "Pb2": {"Vzz_1e21_V_per_m2": -25.3, "asymmetry": 0.23}, "Pb3": {"Vzz_1e21_V_per_m2": -25.2, "asymmetry": 0.25}, "Pb4": {"Vzz_1e21_V_per_m2": -24.2, "asymmetry": 0.59}, "Pb5": {"Vzz_1e21_V_per_m2": -25.3, "asymmetry": 0.23}, "Pb6": {"Vzz_1e21_V_per_m2": -25.3, "asymmetry": 0.23}, "Pb7": {"Vzz_1e21_V_per_m2": -25.8, "asymmetry": 0.16}, "Pb8": {"Vzz_1e21_V_per_m2": -19.1, "asymmetry": 0.11}, "Ti": {"Vzz_1e21_V_per_m2": -2.18, "asymmetry": 0.65, "Vzz_axis": "along b", "isotope": "49Ti", "quadrupole_coupling_size_MHz": 13.0, "highest_NQR_line_MHz": 2.67}, "O1": {"Vzz_1e21_V_per_m2": -1.09, "asymmetry": 0.89, "isotope": "17O", "quadrupole_coupling_size_MHz": 0.673, "highest_NQR_line_MHz": 0.181}, "O2": {"Vzz_1e21_V_per_m2": 0.89, "asymmetry": 0.24, "isotope": "17O", "quadrupole_coupling_size_MHz": 0.551, "highest_NQR_line_MHz": 0.163}, "O3": {"Vzz_1e21_V_per_m2": -1.19, "asymmetry": 0.06, "isotope": "17O", "quadrupole_coupling_size_MHz": 0.736, "highest_NQR_line_MHz": 0.221}, "O4": {"Vzz_1e21_V_per_m2": 0.89, "asymmetry": 0.24, "isotope": "17O", "quadrupole_coupling_size_MHz": 0.551, "highest_NQR_line_MHz": 0.163}, "O5": {"Vzz_1e21_V_per_m2": 0.89, "asymmetry": 0.24, "isotope": "17O", "quadrupole_coupling_size_MHz": 0.551, "highest_NQR_line_MHz": 0.163}, "O6": {"Vzz_1e21_V_per_m2": 0.79, "asymmetry": 0.22, "isotope": "17O", "quadrupole_coupling_size_MHz": 0.49, "highest_NQR_line_MHz": 0.146}, "O7": {"Vzz_1e21_V_per_m2": 0.97, "asymmetry": 0.48, "isotope": "17O", "quadrupole_coupling_size_MHz": 0.602, "highest_NQR_line_MHz": 0.173}, "O8": {"Vzz_1e21_V_per_m2": 0.89, "asymmetry": 0.24, "isotope": "17O", "quadrupole_coupling_size_MHz": 0.55, "highest_NQR_line_MHz": 0.163}, "O9": {"Vzz_1e21_V_per_m2": 0.89, "asymmetry": 0.24, "isotope": "17O", "quadrupole_coupling_size_MHz": 0.554, "highest_NQR_line_MHz": 0.164}, "O10": {"Vzz_1e21_V_per_m2": 1.88, "asymmetry": 0.91, "isotope": "17O", "quadrupole_coupling_size_MHz": 1.16, "highest_NQR_line_MHz": 0.312}}}, "structure": {"cell": {"a": 3.824, "b": 32.884, "c": 4.895}, "sites": [["Pb", "1a", 0, 0, 0], ["Pb", "2g", 0, 0.1264, 0], ["Pb", "2g", 0, 0.2527, 1], ["Pb", "2g", 0, 0.3792, 0.9961], ["Pb", "2h", 0.5, 0.0632, 0.5201], ["Pb", "2h", 0.5, 0.1896, 0.5202], ["Pb", "2h", 0.5, 0.3159, 0.52], ["Pb", "2h", 0.5, 0.4425, 0.4988], ["Ti", "1b", 0, 0.5, 0.9132], ["O", "1b", 0, 0.5, 0.2666], ["O", "1c", 0.5, 0, 0.7419], ["O", "1d", 0.5, 0.5, 0.7923], ["O", "2g", 0, 0.0632, 0.7782], ["O", "2g", 0, 0.1895, 0.7782], ["O", "2g", 0, 0.3159, 0.7779], ["O", "2g", 0, 0.444, 0.7815], ["O", "2h", 0.5, 0.1264, 0.742], ["O", "2h", 0.5, 0.2528, 0.742], ["O", "2h", 0.5, 0.379, 0.74]], "relaxed_in": "r²SCAN+rVV10", "starting_structure": "a calculated one from the Materials Project"}, "ground_state": {"method": "r²SCAN+rVV10", "program": "dft", "energy_above_hull_meV_per_atom": 5, "magnetic_order": "none"}, "notes_on_the_results": {"notes": ["We haven't compared a gradient at Pb1, Pb2, Pb3, Pb4, Pb5, Pb6, Pb7 and Pb8 with measurement, so the known error doesn't cover it.", "Where the asymmetry is near 1, Vzz's sign and axis say little."]}, "run_times": {"this_property": ["r²SCAN+rVV10 single point with electric field gradients (33 atoms, 64 k-points): 35 s on 16 vCPUs (AMD EPYC)."]}}